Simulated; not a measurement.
{"formula": "CaNi2Al2", "space_group": "P4/nmm", "property": "plasma frequency and Fermi velocity", "method": {"name": "r²SCAN", "program": "The DFT code and BoltzTraP2 26.3.1", "known_error": "In our tests on 28 metals, its plasma frequencies missed the measured ones by 13% in the median and were mostly too high, most of all in the magnets Fe and FeSn, at 1.7 and 2.6 times the measured."}, "notes": ["BoltzTraP2 interpolated the bands from 312 irreducible k-points. The sums over the Fermi surface are at 300 K, without spin–orbit coupling. The plasma frequency is Drude's, unscreened. All electrons are taken to have one mean free path λ, which isn't calculated. Correlations that make electrons heavier are left out."], "structure": {"origin_choice": 2, "cell": {"a": 4.173, "c": 9.577}, "sites": [["Ca", "2c", 0.25, 0.25, 0.2406], ["Ni", "2a", 0.75, 0.25, 0], ["Ni", "2c", 0.25, 0.25, 0.6305], ["Al", "2b", 0.75, 0.25, 0.5], ["Al", "2c", 0.25, 0.25, 0.8825]], "relaxed_in": "r²SCAN", "starting_structure": "a calculated one from the Alexandria database"}, "values": {"plasma_frequency_eV": 4.91, "rms_fermi_velocity_1e5_m_per_s": 5.3, "resistivity_times_mean_free_path_1e-16_ohm_m2": 11.4, "lowest_plasma_frequency_eV": 3.88, "highest_plasma_frequency_eV": 5.35, "resistivity_times_mean_free_path_along_best_axis_1e-16_ohm_m2": 9.32, "resistivity_times_mean_free_path_along_worst_axis_1e-16_ohm_m2": 20.6}, "ground_state": {"method": "r²SCAN", "program": "dft", "energy_above_hull_meV_per_atom": 128, "magnetic_order": "none"}, "notes_on_the_results": {"notes": ["The plasma frequency is 5.35 eV in the ab plane and 3.88 along c, with a root mean square of 4.91. On their own k-mesh, these sums have 0.55 states per eV and atom at the Fermi level.", "The resistivity times λ is 9.32 × 10⁻¹⁶ Ω m² in the ab plane and 20.6 along c, with a harmonic mean of 11.4."]}, "run_times": {"this_property": ["r²SCAN single point with band energies (10 atoms, 256 k-points, bands at 56 k-points): 21 s on 4 vCPUs (Intel Xeon).", "r²SCAN single point with band energies, 4 runs (10 atoms, 256 k-points): from 5 s (bands at 126 k-points) to 35 s (bands at 320 k-points) on 16 vCPUs, summing to 54 s.", "BoltzTraP2, band interpolation and Boltzmann transport, 3 runs (10 atoms, 10 bands): from 6 s (126 irreducible k-points) to 8 s (312 irreducible k-points) on 4 vCPUs (AMD EPYC), summing to 22 s.", "Together these used 17 vCPU-minutes."]}}